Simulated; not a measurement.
{"defect": "N in place of O", "place": "1.3 Å into the amorphous SiO₂ from interface 2, Si(001) under SiO₂", "stack": "SiO₂ on Si(001)", "series": ["N on the O site in a stack of SiO₂ on Si(001), by its depth at interface 2, Si(001) under SiO₂"], "model": "The clean cell has 258 atoms and is 12.2 × 12.2 Å in the plane. It repeats 18 Å of Si and 12 Å of amorphous SiO₂, with no vacuum. In the plane the Si has r²SCAN's lattice constant (a = 5.444 Å). The film is one small, fully bonded network of about 2.3 g/cm³, which stands in for the glass. The channel's atoms with one, two and three bonds to O number 2, 6 and 2 at interface 1, and 4, 5 and 2 at interface 2. The cell is one of 48 networks that were annealed by switching bonds under a model of springs, with six H atoms on chosen sorts of site. The learned potential PET-MAD relaxed the lowest, and r²SCAN chose among eight for a low energy, a clean gap, a small field in the channel and a usual density. The cell was aged until 47 anneals and pushes with PET-MAD proposed nothing that r²SCAN put 0.01 eV lower. r²SCAN then relaxed its atoms and its period. A real interface has many local structures, and this is only one.", "method": "Plane-wave PAW DFT in our DFT code, with waves that fade out about a cutoff of 510 eV and end at 561, the one k-point (¼, ¼, ¼) and 0.01 eV of Gaussian smearing. The meta-GGA r²SCAN and the screened hybrid HSE06 each relaxed all the atoms, at a fixed lattice. The learned potential PET-MAD, which knows no charge, relaxed 48 starts near this site and proposed 11 forms. Rough neutral single points, and then the relaxed states' orbitals, suggested which charges could be stable with the Fermi level between about -1.6 and 2.7 eV on HSE06's scale below. No charge past ±4 was tried, nor past ±2 in a cell that differs from the clean one only by an O atom or an added H. r²SCAN relaxed the likeliest forms, and some that were built by rule, with the charge +3, +2, +1, 0 or −1. In each charge that it held, it also relaxed any new form among the lowest two that another learned potential found from those forms and 32 or more distortions. That search had two rounds, whose starts and forms are counted together, repeats included. The second had more and other distortions, and handed up to twice as many forms to r²SCAN. HSE06 relaxed the lowest of them and further starts, with the charge +1, 0 or −1. Each charge's lowest state was then solved again, in every functional, with a free spin and a search for lower electronic states. A charge counts only if it stays at the defect. Its periodic images are removed by this study's own solution of Komsa and Pasquarello's model, with a Gaussian charge and a fitted dipole between layers of calculated permittivity, lined up at the far atoms. As a check, HSE06 relaxed each state again in a cell of twice the area, without that search. A layer's band edges are calculated apart, in the same functional on a k-mesh, and lined up by the potential at its inner atoms. They are the bulk material's, and lack a thin layer's confinement, though a monolayer's are those of the lone sheet. A crystal's have r²SCAN's shift from spin–orbit coupling, which nothing else has, and a glass's lie in the tails of its bands. No energy has vibrations or temperature.", "known_errors": "Against 10 measured levels of dangling bonds at Si and SiC under SiO₂, HSE06 was 0.58 eV off on average (28% of the gap). That failed our check, as it did no better between like cases than predicting no change. On Si its +1/0 levels were on average 0.31 eV too low (28%), and its 0/−1 levels 0.13 eV too high (12%). On SiC those of a C adatom over a second-layer C, which may not be the measured centre, were 2.01 eV too high (62%). Against 46 measured levels of main-group defects in bulk crystals, placed in the middle of such stacks' channels, HSE06 gave a value for 43, and was 0.13 eV off on average (7% of the gap). That missed our marks, but beat predicting no change between like cases. Against 24 measured levels of transition metals placed likewise, HSE06 was 0.18 eV off on average (13% of the gap). That passed our check. Against 9 measured levels in insulators, which are less surely assigned, HSE06 gave a value for 7, and was 0.54 eV off on average (8% of the insulator's calculated gap), mostly too low. That missed our marks, but beat predicting no change between like cases. Against 36 measured valence offsets at insulators, HSE06 was 0.73 eV off on average (36% of their size), mostly too low. That missed our marks, but beat predicting no change between like cases. HSE06's isotropic hyperfine couplings were a median of 22% from 9 measured ones. That missed our marks, but beat predicting no change between like cases. This stack's HSE06 barrier for holes from Si into amorphous SiO₂, as a mean over its interfaces, is 0.74 eV (17%) under the median of 4 laboratories' measurements. This stack's HSE06 barrier for electrons from the valence edge of Si into amorphous SiO₂, as a mean over its interfaces, is 0.49 eV (12%) under the median of 2 laboratories' measurements. A 4×4 k-mesh moved r²SCAN's formation energies of seven defects by up to 0.03 eV (about 1%) in a stack on Si that is 12 Å wide, and a Si vacancy's by 0.18 eV (about 5%) in one of 11 Å. The search for forms had one round unless the method says two, and it can miss a lower one, above all in a glass. After one round, a harder search put some charge over 0.1 eV lower in r²SCAN in 18 of 70 random defects, by 0.55 eV on average (19% of those formation energies) and up to 1.3. After two, a third round did so in 8 of 50 others, by 0.47 eV on average (23% of those formation energies) and up to 1.0. A state with fewer than two unpaired electrons had our DFT code's light search for lower electronic states, and its standard one lowered none of 180 such states. In 139 defects, VASP's r²SCAN levels on the same structures differed by 0.02 eV on average (0.8% of the first layer's HSE06 gap).", "notes": ["In HSE06 these atoms have left their sites in the clean stack, by up to 2.1 Å: in charge +1, O135; in charge 0, O134; in charge −1, O134 and O135. The energies and levels of such a charge include that rearrangement.", "In charge 0 the atoms ended in different forms in HSE06 and r²SCAN, so part of their difference is one of structure.", "The defect may have further levels in its own layer's wider gap, since a charge whose orbital lies in the bands of Si can't be kept on it here.", "At a level outside the gap of Si, one of the two charges would in time give its carrier to those bands. It stays at the defect here, since this thin cell's gap is wider or its own atoms hold it."], "conventions": "Edges, levels and orbitals count from each functional's own valence edge of Si, where that layer comes nearest to the defect. A formation energy has the Fermi level there, and exchanges atoms with N₂ molecules and O₂ molecules. Atoms keep their numbers in the clean stack. The near atoms' places count from the defect's centre, with z across the layers. Each is at its periodic image nearest that, so a bond may cross the cell's edge. An IAO charge is an atom's charge in our DFT code's intrinsic atomic orbitals. A distortion includes any shift of whole layers against each other, which so small a cell can exaggerate.", "the_site_in_the_clean_stack_in_HSE06": {"atoms": [{"atom": "O235", "bonds_angstrom": ["Si 1.615", "Si 1.623"], "bond_angles_degrees": [130.5], "iao_charge": -0.91}]}, "band_edges_eV": {"HSE06": {"Si": {"valence": 0.0, "conduction": 1.13}, "amorphous SiO₂": {"valence": -3.84, "conduction": 3.63}}, "HISS": {"Si": {"valence": 0.0, "conduction": 1.41}, "amorphous SiO₂": {"valence": -4.35, "conduction": 4.19}}, "TASK": {"Si": {"valence": 0.0, "conduction": 1.0}, "amorphous SiO₂": {"valence": -3.63, "conduction": 4.86}}, "r²SCAN": {"Si": {"valence": 0.0, "conduction": 0.76}, "amorphous SiO₂": {"valence": -3.25, "conduction": 3.12}}, "G₀W₀ from HSE06, in the bulk crystal, on HSE06's scale, with no like correction to the defect's levels": {"known_error": "G₀W₀'s edges aren't shown to be better than the hybrids'. It has no vertex terms or vibrations, its gap of Si is 1.41 eV, or 26% over the 1.12 measured at room temperature, and a start from r²SCAN made seven crystals' gaps 6 to 15% narrower.", "Si": {"valence": -0.55, "conduction": 0.86}}}, "lowest held charges as the Fermi level rises through the gap of Si": {"HSE06": ["−1"], "HISS": ["0", "−1"], "TASK": ["−1"], "r²SCAN": ["−1"]}, "charge_transition_levels": [{"charges": "+1/0", "eV": {"HSE06": -0.36, "HISS": -0.47, "TASK": -0.68, "r²SCAN": -0.19}, "against Si": {"under the valence edge": ["HSE06", "HISS", "TASK", "r²SCAN"]}, "in_HSE06": {"both_charges_can_be_the_lowest": true, "mass_weighted_distortion_angstrom_root_u": 20.0, "note": "The two charges differ in their bonds, so the distortion and any relaxation energy include that rebonding, which may have a barrier.", "from the edges of Si, eV": {"over_valence": -0.36, "under_conduction": 1.48}, "from the edges of amorphous SiO₂, eV": {"over_valence": 3.48, "under_conduction": 3.99}, "at the fixed atoms of charge +1": {"vertical_level_eV": 1.03, "relaxation_energy_eV": 1.39}, "eV in a cell of twice the area": -0.39}}, {"charges": "0/−1", "eV": {"HSE06": -0.26, "HISS": 0.03, "TASK": -0.63, "r²SCAN": -0.9}, "against Si": {"under the valence edge": ["HSE06", "TASK", "r²SCAN"], "in the gap": ["HISS"]}, "in_HSE06": {"both_charges_can_be_the_lowest": true, "mass_weighted_distortion_angstrom_root_u": 1.9, "from the edges of Si, eV": {"over_valence": -0.26, "under_conduction": 1.38}, "from the edges of amorphous SiO₂, eV": {"over_valence": 3.58, "under_conduction": 3.89}, "at the fixed atoms of charge 0": {"vertical_level_eV": 0.52, "relaxation_energy_eV": 0.78}, "eV in a cell of twice the area": -0.25}}], "U = E(q+1) + E(q−1) − 2E(q), in eV, by q": {"0": {"HSE06": 0.1, "HISS": 0.5, "TASK": 0.05, "r²SCAN": -0.71}}, "charge_states": [{"charge": "+1", "formation_energy_eV": {"HSE06": 5.19, "HISS": 5.39, "r²SCAN": 5.33}, "in_HSE06": {"net_spin_moment_mu_B": 0, "atoms": [{"atom": "N259", "bonds_angstrom": {"Si8": 1.669, "Si160": 1.833, "Si7": 1.876}, "bond_angles_degrees": [105.3, 115.1, 135.6], "iao_charge": -1.03}, {"atom": "Si7", "bonds_angstrom": {"H136": 1.477, "N259": 1.876, "Si17": 2.395, "Si16": 2.428}, "bond_angles_degrees": [101.9, 104.2, 108.8, 111.1, 112.0, 118.9], "iao_charge": 0.5, "iao_charge_in_the_clean_stack": -0.01}, {"atom": "Si8", "bonds_angstrom": {"O134": 1.59, "N259": 1.669, "Si20": 2.343}, "bond_angles_degrees": [112.0, 119.7, 127.5], "iao_charge": 1.17, "iao_charge_in_the_clean_stack": 1.45}, {"atom": "O135", "bonds_angstrom": {"Si10": 1.619, "Si20": 1.633}, "bond_angles_degrees": [143.8], "iao_charge": -0.91, "iao_charge_in_the_clean_stack": -0.9}, {"atom": "Si10", "bonds_angstrom": {"O135": 1.619, "O184": 1.644, "O210": 1.656, "Si11": 2.322}, "bond_angles_degrees": [100.8, 103.2, 107.9, 108.7, 113.3, 122.8], "iao_charge": 1.46, "iao_charge_in_the_clean_stack": 1.07}, {"atom": "Si20", "bonds_angstrom": {"O135": 1.633, "Si27": 2.302, "Si8": 2.343, "Si21": 2.379}, "bond_angles_degrees": [87.1, 105.7, 110.3, 113.1, 117.1, 119.0], "iao_charge": 0.53, "iao_charge_in_the_clean_stack": 0.46}], "new_bonds_angstrom": {"Si7–N259": 1.88, "Si8–Si20": 2.34, "Si8–N259": 1.67, "Si10–O135": 1.62, "Si160–N259": 1.83}, "broken_bonds_angstrom": {"Si7–Si8": 2.82, "Si8–O135": 2.79, "Si10–Si20": 3.09}, "largest_move_of_a_host_atom_angstrom": {"within 5 Å": 1.32, "beyond": 0.76}, "included_correction_for_periodic_images_eV": 0.07, "near_atoms_angstrom": {"N259": [-1.34, -1.04, 0.75], "Si160": [-1.6, -0.42, -0.95], "Si8": [-0.24, -0.75, 1.97], "O228": [-0.52, 0.13, -2.07], "O134": [0.49, 0.66, 2.05], "O205": [-2.58, 0.81, -0.64], "O188": [-1.24, 2.66, 0.85], "O191": [-2.29, -1.71, -1.62], "Si174": [-2.5, 2.33, -0.11], "O233": [2.75, 1.04, -1.85], "O224": [2.24, -1.74, -2.12], "Si7": [-2.89, -1.64, 1.62], "Si19": [-0.11, 1.5, 3.45], "O179": [-0.14, -2.96, -2.37], "O234": [3.71, 1.0, 0.44], "Si9": [-0.46, 3.35, 2.13], "O135": [0.92, -3.28, 2.15], "Si170": [-1.67, -3.18, -1.92], "Si20": [0.69, -2.31, 3.44], "H136": [-3.82, -1.97, 0.52], "Si17": [-3.82, 0.03, 3.06], "Si10": [1.72, -4.58, 1.61], "O210": [3.19, -3.95, 1.16], "O184": [0.65, -5.18, 0.52], "Si16": [-2.73, -3.56, 3.1], "Si21": [2.73, -1.71, 4.52], "Si27": [-1.06, -3.09, 4.72], "Si11": [2.07, 5.98, 3.25]}}, "change of HSE06's formation energy in a cell of twice the area, eV": 0.03, "higher_forms_without_the_electronic_search": {"r²SCAN": [{"eV_higher": 0.38, "net_spin_moment_mu_B": 0, "new_bonds_angstrom": {"Si7–N259": 1.9, "Si8–N259": 1.64, "Si160–N259": 1.8}, "broken_bonds_angstrom": {"Si7–Si8": 2.91}}]}}, {"charge": "0", "formation_energy_eV": {"HSE06": 4.83, "HISS": 4.92, "r²SCAN": 5.14}, "in_HSE06": {"net_spin_moment_mu_B": 1, "atoms": [{"atom": "N259", "bonds_angstrom": {"Si8": 1.718, "Si160": 1.727}, "bond_angles_degrees": [120.7], "iao_charge": -0.8}, {"atom": "Si7", "bonds_angstrom": {"H136": 1.482, "O135": 1.634, "Si17": 2.331, "Si16": 2.341}, "bond_angles_degrees": [103.5, 103.6, 110.2, 112.4, 113.1, 113.2], "iao_charge": 0.69, "iao_charge_in_the_clean_stack": -0.01}, {"atom": "Si8", "bonds_angstrom": {"O134": 1.617, "O135": 1.621, "N259": 1.718, "Si19": 2.387}, "bond_angles_degrees": [105.7, 106.9, 107.9, 108.5, 108.5, 118.8], "iao_charge": 1.36, "iao_charge_in_the_clean_stack": 1.45}, {"atom": "Si19", "bonds_angstrom": {"Si9": 2.308, "Si30": 2.348, "Si28": 2.352, "Si8": 2.387}, "bond_angles_degrees": [97.1, 105.1, 105.2, 110.8, 117.5, 121.8], "iao_charge": -0.16, "iao_charge_in_the_clean_stack": 0.52}, {"atom": "O134", "bonds_angstrom": {"Si8": 1.617, "Si20": 1.659}, "bond_angles_degrees": [131.0], "iao_charge": -0.9, "iao_charge_in_the_clean_stack": -0.91}, {"atom": "Si20", "bonds_angstrom": {"O134": 1.659, "Si10": 2.337, "Si21": 2.347, "Si27": 2.391}, "bond_angles_degrees": [97.9, 103.0, 110.1, 111.1, 113.7, 119.9], "iao_charge": 0.47, "iao_charge_in_the_clean_stack": 0.46}, {"atom": "O135", "bonds_angstrom": {"Si8": 1.621, "Si7": 1.634}, "bond_angles_degrees": [161.3], "iao_charge": -0.92, "iao_charge_in_the_clean_stack": -0.9}], "new_bonds_angstrom": {"Si7–O135": 1.63, "Si8–Si19": 2.39, "Si8–N259": 1.72, "Si20–O134": 1.66, "Si160–N259": 1.73}, "broken_bonds_angstrom": {"Si7–Si8": 3.21, "Si19–O134": 3.22, "Si20–O135": 3.36}, "largest_move_of_a_host_atom_angstrom": {"within 5 Å": 2.23, "beyond": 0.25}, "hirshfeld_spins": {"N259": 0.71}, "hyperfine_couplings_MHz": [{"atom": "N259", "isotope": "N-14", "isotropic": 21.3, "principal_values": [-16.4, -15.9, 96.1]}, {"atom": "Si8", "isotope": "Si-29", "isotropic": 40.6, "principal_values": [35.6, 40.5, 45.7]}, {"atom": "Si160", "isotope": "Si-29", "isotropic": 36.6, "principal_values": [35.4, 36.7, 37.8]}, {"atom": "O134", "isotope": "O-17", "isotropic": -16.7, "principal_values": [-21.1, -14.7, -14.2]}], "localised_orbitals": [{"eV": 0.18, "spin": "down", "filling": 0.0, "share_on_the_near_atoms": 0.92, "largest_shares": {"N259": 0.66}}], "included_correction_for_periodic_images_eV": 0.0, "near_atoms_angstrom": {"N259": [0.0, 0.0, 0.0], "Si8": [-0.29, -0.5, 1.62], "Si160": [-1.24, -0.11, -1.19], "O205": [-2.38, 0.92, -0.7], "O134": [0.89, -1.52, 2.04], "O135": [-1.68, -1.34, 1.66], "O228": [-0.68, 0.26, -2.65], "O191": [-1.99, -1.53, -1.33], "O188": [-1.18, 2.79, 0.8], "Si174": [-2.46, 2.4, -0.08], "O224": [2.25, -1.59, -2.21], "Si19": [-0.36, 1.16, 3.34], "O233": [2.79, 1.16, -1.95], "O179": [-0.07, -2.95, -2.28], "Si170": [-1.58, -3.03, -1.75], "O234": [3.73, 1.05, 0.38], "Si9": [-0.45, 3.18, 2.22], "Si7": [-3.2, -1.8, 2.04], "Si20": [0.97, -2.65, 3.25], "H136": [-3.99, -2.04, 0.81], "Si10": [1.67, -4.46, 1.96], "Si30": [1.52, 1.64, 4.66], "Si17": [-4.01, -0.01, 3.3], "Si28": [-2.2, 0.58, 4.67], "Si27": [-0.97, -3.11, 4.58], "Si21": [2.74, -1.87, 4.59], "Si16": [-2.87, -3.74, 3.31]}}, "change of HSE06's formation energy in a cell of twice the area, eV": -0.01, "higher_forms_without_the_electronic_search": {"HSE06": [{"eV_higher": 0.53, "net_spin_moment_mu_B": 1, "new_bonds_angstrom": {"Si8–Si20": 2.38, "Si8–N259": 1.63, "Si10–O135": 1.6, "Si160–N259": 1.68}, "broken_bonds_angstrom": {"Si8–O135": 2.98, "Si10–Si20": 3.13}}], "r²SCAN": [{"eV_higher": 0.23, "net_spin_moment_mu_B": 1, "new_bonds_angstrom": {"Si7–N259": 1.83, "Si8–N259": 1.71, "Si160–N259": 1.76}, "broken_bonds_angstrom": {"Si7–Si8": 3.13}}, {"eV_higher": 0.52, "net_spin_moment_mu_B": 1, "new_bonds_angstrom": {"Si7–N259": 1.86, "Si8–N259": 1.67, "Si160–N259": 1.75}}, {"eV_higher": 0.55, "net_spin_moment_mu_B": 1, "new_bonds_angstrom": {"Si7–N259": 1.89, "Si8–Si20": 2.32, "Si8–N259": 1.7, "Si10–O135": 1.61, "Si160–N259": 1.77}, "broken_bonds_angstrom": {"Si8–O135": 2.92, "Si10–Si20": 3.1}}]}}, {"charge": "−1", "formation_energy_eV": {"HSE06": 4.57, "HISS": 4.95, "r²SCAN": 4.23}, "in_HSE06": {"net_spin_moment_mu_B": 0, "atoms": [{"atom": "N259", "bonds_angstrom": {"Si8": 1.622, "Si160": 1.637}, "bond_angles_degrees": [121.2], "iao_charge": -1.19}, {"atom": "Si7", "bonds_angstrom": {"H136": 1.482, "O135": 1.621, "Si17": 2.34, "Si16": 2.343}, "bond_angles_degrees": [100.7, 105.3, 111.6, 112.2, 113.1, 113.2], "iao_charge": 0.71, "iao_charge_in_the_clean_stack": -0.01}, {"atom": "Si8", "bonds_angstrom": {"N259": 1.622, "O134": 1.638, "O135": 1.652, "Si19": 2.425}, "bond_angles_degrees": [98.5, 101.7, 102.8, 114.2, 114.4, 122.4], "iao_charge": 1.37, "iao_charge_in_the_clean_stack": 1.45}, {"atom": "Si19", "bonds_angstrom": {"Si9": 2.307, "Si30": 2.346, "Si28": 2.352, "Si8": 2.425}, "bond_angles_degrees": [96.0, 105.0, 108.3, 109.1, 114.2, 123.7], "iao_charge": -0.2, "iao_charge_in_the_clean_stack": 0.52}, {"atom": "O134", "bonds_angstrom": {"Si20": 1.638, "Si8": 1.638}, "bond_angles_degrees": [132.3], "iao_charge": -0.91, "iao_charge_in_the_clean_stack": -0.91}, {"atom": "Si20", "bonds_angstrom": {"O134": 1.638, "Si10": 2.338, "Si21": 2.346, "Si27": 2.393}, "bond_angles_degrees": [98.8, 100.7, 110.2, 110.9, 112.8, 122.2], "iao_charge": 0.5, "iao_charge_in_the_clean_stack": 0.46}, {"atom": "O135", "bonds_angstrom": {"Si7": 1.621, "Si8": 1.652}, "bond_angles_degrees": [160.6], "iao_charge": -0.93, "iao_charge_in_the_clean_stack": -0.9}], "new_bonds_angstrom": {"Si7–O135": 1.62, "Si8–Si19": 2.42, "Si8–N259": 1.62, "Si20–O134": 1.64, "Si160–N259": 1.64}, "broken_bonds_angstrom": {"Si7–Si8": 3.23, "Si19–O134": 3.12, "Si20–O135": 3.2}, "largest_move_of_a_host_atom_angstrom": {"within 5 Å": 2.1, "beyond": 0.22}, "included_correction_for_periodic_images_eV": 0.12, "near_atoms_angstrom": {"N259": [0.01, -0.1, -0.07], "Si8": [-0.21, -0.53, 1.48], "Si160": [-1.23, -0.11, -1.14], "O205": [-2.44, 0.91, -0.71], "O134": [0.98, -1.48, 2.09], "O135": [-1.57, -1.43, 1.74], "O228": [-0.79, 0.29, -2.66], "O191": [-2.06, -1.52, -1.37], "O188": [-1.23, 2.83, 0.81], "Si174": [-2.47, 2.37, -0.1], "Si19": [-0.32, 1.09, 3.28], "O224": [2.27, -1.61, -2.2], "O233": [2.79, 1.17, -1.93], "O179": [-0.09, -2.95, -2.3], "Si170": [-1.6, -2.99, -1.74], "Si9": [-0.46, 3.14, 2.22], "O234": [3.74, 1.05, 0.39], "Si7": [-3.12, -1.8, 2.03], "Si20": [0.98, -2.63, 3.26], "H136": [-3.9, -2.02, 0.79], "Si10": [1.67, -4.45, 1.96], "Si17": [-3.97, -0.02, 3.28], "Si30": [1.49, 1.64, 4.65], "Si28": [-2.17, 0.59, 4.65], "Si27": [-0.96, -3.11, 4.58], "Si21": [2.75, -1.88, 4.61], "Si16": [-2.87, -3.74, 3.32]}}, "change of HSE06's formation energy in a cell of twice the area, eV": 0.0, "higher_forms_without_the_electronic_search": {"HSE06": [{"eV_higher": 0.09, "net_spin_moment_mu_B": 0, "new_bonds_angstrom": {"Si7–O135": 1.61, "Si8–Si20": 2.4, "Si8–N259": 1.63, "Si160–N259": 1.64}, "broken_bonds_angstrom": {"Si7–Si8": 3.24, "Si20–O135": 3.1}}], "r²SCAN": [{"eV_higher": 0.08, "net_spin_moment_mu_B": 0, "new_bonds_angstrom": {"Si7–O135": 1.62, "Si8–Si20": 2.4, "Si8–N259": 1.63, "Si160–N259": 1.65}, "broken_bonds_angstrom": {"Si7–Si8": 3.24, "Si20–O135": 3.11}}, {"eV_higher": 0.5, "net_spin_moment_mu_B": 0, "new_bonds_angstrom": {"Si8–N259": 1.62, "Si160–N259": 1.63}}, {"eV_higher": 0.8, "net_spin_moment_mu_B": 0, "new_bonds_angstrom": {"Si8–Si20": 2.37, "Si8–N259": 1.64, "Si10–O135": 1.6, "Si160–N259": 1.65}, "broken_bonds_angstrom": {"Si8–O135": 3.06, "Si10–Si20": 3.13}}, {"eV_higher": 2.09, "net_spin_moment_mu_B": 0, "new_bonds_angstrom": {"Si7–N259": 1.8, "Si8–N259": 1.79, "Si160–N259": 1.74}, "broken_bonds_angstrom": {"Si7–Si8": 3.22}}]}}], "to_add_to_HSE06's_formation_energies_eV": {"with O from amorphous SiO₂ that is in equilibrium with the element Si": -4.29}, "charges_tried_and_not_held": {"r²SCAN": {"+3": "a hole lay in the stack's own filled states, wholly or in part", "+2": "a hole lay in the stack's own filled states, wholly or in part"}}, "agreement_of_the_functionals": {"formation_energies_of_one_sign": "3 of 3"}, "run_times": ["r²SCAN relaxation in our DFT code (258 atoms): 66 s on 16 vCPUs (AMD EPYC).", "search of the defect's forms with the learned potential PET-MAD, 2 runs (258 atoms): 190 to 444 s each on 16 vCPUs (AMD EPYC, Intel Xeon).", "r²SCAN single point with a search for lower states in our DFT code (258 atoms): 119 s on 16 vCPUs (AMD EPYC).", "r²SCAN rough single points on the proposed forms in our DFT code, 4 runs (258 atoms): 45 to 159 s each on 16 vCPUs (AMD EPYC 9755, Intel Xeon 6975P-C).", "r²SCAN relaxation in our DFT code, 26 runs (258 atoms): 11 to 38 s each on one H100.", "relaxations with a learned potential, and not DFT, 6 runs (258 atoms): 8 to 19 s each on one shared H100.", "r²SCAN single point with a search for lower states in our DFT code, 6 runs (258 atoms): 12 to 14 s each on one H100.", "HSE06 relaxation in our DFT code, 10 runs (258 to 516 atoms): 16 to 89 s each on one H100.", "HSE06 single point with a search for lower states in our DFT code (258 atoms): 34 s on one H200.", "HSE06 single point with a search for lower states in our DFT code, 5 runs (258 atoms): 35 to 49 s each on one H100.", "HISS single point with a search for lower states in our DFT code, 3 runs (258 atoms): 50 to 70 s each on one H100.", "HISS single point with a search for lower states in our DFT code (258 atoms): 60 s on one H200.", "TASK single point with a search for lower states in our DFT code, 3 runs (258 atoms): 12 to 18 s each on one H100.", "TASK single point with a search for lower states in our DFT code (258 atoms): 103 s on 16 vCPUs (AMD EPYC).", "HSE06 relaxation in our DFT code (516 atoms): 35 s on one H200."]}